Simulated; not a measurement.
{"formula": "Cu15Zn4Ge", "space_group": "P4/mmm", "property": "electric field gradients and quadrupole couplings", "method": {"name": "r²SCAN", "program": "dft", "known_error": "In our tests on 74 crystals, 83 quadrupole couplings of various elements lay typically 10% from the measured ones, and within 25% four times in five, though small ones can be far off."}, "notes": ["The gradients are for atoms at rest. Vzz is the tensor's principal value of largest size. A coupling is the size of eQVzz/h, for the isotope's tabulated quadrupole moment Q (Stone, IAEA, INDC(NDS)-0833, 2021). A site's number counts its element's sites in the structure's order."], "caution": "Some of these results are doubtful; see the notes after them.", "values": {"sites": {"Cu1": {"Vzz_1e21_V_per_m2": -2.79, "asymmetry": 0.0, "Vzz_axis": "along c", "isotope": "63Cu", "quadrupole_coupling_size_MHz": 14.8, "highest_NQR_line_MHz": 7.42}, "Cu2": {"Vzz_1e21_V_per_m2": -1.91, "asymmetry": 0.07, "Vzz_axis": "at right angles to c", "isotope": "63Cu", "quadrupole_coupling_size_MHz": 10.2, "highest_NQR_line_MHz": 5.08}, "Cu3": {"Vzz_1e21_V_per_m2": -1.82, "asymmetry": 0.0, "Vzz_axis": "along c", "isotope": "63Cu", "quadrupole_coupling_size_MHz": 9.7, "highest_NQR_line_MHz": 4.85}, "Cu4": {"Vzz_1e21_V_per_m2": -1.77, "asymmetry": 0.0, "Vzz_axis": "along c", "isotope": "63Cu", "quadrupole_coupling_size_MHz": 9.4, "highest_NQR_line_MHz": 4.7}, "Cu5": {"Vzz_1e21_V_per_m2": -2.66, "asymmetry": 0.05, "Vzz_axis": "at right angles to c", "isotope": "63Cu", "quadrupole_coupling_size_MHz": 14.1, "highest_NQR_line_MHz": 7.08}, "Cu6": {"Vzz_1e21_V_per_m2": -1.98, "asymmetry": 0.01, "Vzz_axis": "at right angles to c", "isotope": "63Cu", "quadrupole_coupling_size_MHz": 10.5, "highest_NQR_line_MHz": 5.27}, "Zn1": {"Vzz_1e21_V_per_m2": 0.56, "asymmetry": 0.0, "isotope": "67Zn", "quadrupole_coupling_size_MHz": 1.64, "highest_NQR_line_MHz": 0.491}, "Zn2": {"Vzz_1e21_V_per_m2": 0.13, "asymmetry": 0.0, "isotope": "67Zn", "quadrupole_coupling_size_MHz": 0.373, "highest_NQR_line_MHz": 0.112}, "Ge": {"Vzz_1e21_V_per_m2": 0.7, "asymmetry": 0.0, "isotope": "73Ge", "quadrupole_coupling_size_MHz": 3.3, "highest_NQR_line_MHz": 0.55}}}, "structure": {"cell": {"a": 3.645, "c": 18.055}, "sites": [["Cu", "1a", 0, 0, 0], ["Cu", "2e", 0, 0.5, 0.5], ["Cu", "2g", 0, 0, 0.2012], ["Cu", "2g", 0, 0, 0.4006], ["Cu", "4i", 0, 0.5, 0.1012], ["Cu", "4i", 0, 0.5, 0.3012], ["Zn", "2h", 0.5, 0.5, 0.202], ["Zn", "2h", 0.5, 0.5, 0.4007], ["Ge", "1c", 0.5, 0.5, 0]], "relaxed_in": "r²SCAN", "starting_structure": "a calculated one from the Alexandria database"}, "ground_state": {"method": "r²SCAN", "program": "dft", "energy_above_hull_meV_per_atom": 7, "magnetic_order": "none"}, "notes_on_the_results": {"notes": ["At Cu6, a coarser mesh of k-points changes the gradient by 7%.", "By Löwdin's projections, Cu1's d orbitals hold 9.75 electrons, and dxy + dx²−y² − (dxz + dyz)/2 − dz² is −0.05, with z along the axis of Vzz; Cu5's d orbitals hold 9.78 electrons, and dxy + dx²−y² − (dxz + dyz)/2 − dz² is −0.02, with z along the axis of Vzz; Cu6's d orbitals hold 9.81 electrons, and dxy + dx²−y² − (dxz + dyz)/2 − dz² is 0.00, with z along the axis of Vzz. These counts move charge from anions to cations, so they compare only between sites with like neighbours, and to about 0.03 electron. A positive imbalance makes Vzz more positive, but uneven p orbitals, which aren't counted, often outweigh it.", "At Zn1, Zn2 and Ge, a coarser mesh of k-points may change the gradient by up to a quarter, or by 0.04 × 10²¹ V/m² where it is small."]}, "run_times": {"this_property": ["r²SCAN single point with electric field gradients, 2 runs (20 atoms): 28 s (392 k-points) and 41 s (784 k-points) on 16 vCPUs (Intel Xeon).", "r²SCAN single point (20 atoms, 900 k-points): 56 s on 16 vCPUs (Intel Xeon).", "Together these used 33 vCPU-minutes."]}}